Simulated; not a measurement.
{"formula": "ZrAs", "space_group": "Fm-3m", "property": "surface energy and work function", "of": {"face": "(1 1 1)", "termination": "half a plane of Zr, with As at 1.58 Å beneath it as cut"}, "method": {"name": "r²SCAN on a slab", "program": "dft", "known_error": "In our r²SCAN tests, work functions were 0.2 eV too low on average and up to 0.7 (37 faces of 16 crystals), and five elements' mean surface energies within 21% of measurement; compounds' are untested."}, "notes": ["The surface stress is rough: in our test on one face of a metal, it went from 0.8 to 1.9 N/m with the mesh and the thickness.", "The cut leaves half of one plane on each side, and a face that ends in a whole plane can have very different values.", "The cut breaks 23.2 Zr–As (2.73 Å) bonds per nm², for the two new faces together.", "The slab is bare and stoichiometric. A learned potential (PET-OMat) chose its cut and starting positions, from which r²SCAN relaxed it. A reconstruction may have been missed, and no other thickness was tried.", "The remaining notes are on the crystal's structure and ground state.", "A real form can lie above another if it is made at high pressure or temperature. DFT can also misrank two forms, as r²SCAN puts rutile above anatase, and hcp Co above bcc."], "structure": {"cell": {"a": 5.459}, "sites": [["Zr", "4a", 0, 0, 0], ["As", "4b", 0.5, 0.5, 0.5]], "relaxed_in": "r²SCAN", "starting_structure": "a calculated one from the Materials Project", "slab": {"atoms": 20, "thickness_A": 15.8, "surface_cell": {"a": 3.86, "b": 6.69, "gamma": 90.0}}}, "values": {"surface_energy_J_per_m2": 1.7, "work_function_eV": 2.87, "tensile_surface_stress_averaged_over_directions_N_per_m": -0.5, "outer_atoms_move_out_from_slab_middle_A": {"Zr": -0.5}}, "ground_state": {"method": "r²SCAN", "program": "dft", "energy_above_hull_meV_per_atom": 65, "magnetic_order": "none"}, "notes_on_the_results": {"notes": ["The remaining notes are on the crystal's structure and ground state.", "The crystal lies 65 meV per atom above another structure of this formula, a measured one (COD 9008970) in space group P6_3/mmc."]}, "run_times": {"this_property": ["The learned potential PET-OMat, first guess at the structure, which DFT may not use (2 atoms): 7 s on 4 vCPUs (AMD EPYC).", "The learned potential PET-OMat, screening and relaxations of candidate slabs, 3 runs (at most 112 atoms): from 21 s (1 face) to 32 s (7 faces) on 16 vCPUs, summing to 81 s.", "r²SCAN relaxation in a fixed cell (12 atoms, 100 k-points, cell with vacuum, 5 steps): 48 s on 4 vCPUs (Intel Xeon Platinum 8259CL).", "r²SCAN single point, 2 runs: 15 s (2 atoms, 4,704 k-points) and 17 s (12 atoms, 196 k-points, cell with vacuum) on 4 vCPUs (AMD EPYC).", "r²SCAN relaxation in a fixed cell, 3 runs (cell with vacuum): from 20 s (16 atoms, 70 k-points, 4 steps) to 32 s (32 atoms, 35 k-points, 6 steps) on 16 vCPUs (AMD EPYC), summing to 84 s.", "r²SCAN single point, 3 runs (cell with vacuum): from 16 s (16 atoms, 140 k-points) to 37 s (32 atoms, 70 k-points) on 16 vCPUs (AMD EPYC), summing to 78 s.", "r²SCAN single point, 3 runs: from 44 s (2 atoms, 4,760 k-points) to 57 s (4 atoms, 2,380 k-points) on 4 vCPUs (AMD EPYC), summing to 2.6 min.", "Together these used 81 vCPU-minutes.", "These runs were for 4 cuts of its faces together."]}}